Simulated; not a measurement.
{"material": "amorphous SiO₂/largely crystalline HfO₂ with an oxide layer of 75% Ti and 25% In", "family": "dipole layers between amorphous silica and largely crystalline hafnia", "design": {"dopant": "In", "codopant": "Ti", "share": 75}, "added_cations_1e14_per_cm2": {"In": 1.81, "Ti": 5.44}, "method": "Learned potentials made this structure. NEP89 quenched the two films, and PET-MAD relaxed them, and then, with every mass set to 25 u, melted the middle of the stack at 5000 K, held it at 3200 K for 4.5 ps, cooled it to 1400 K in 9 ps and then to 100 K, and relaxed it. r²SCAN at 500 eV (PAW, Γ point, dipole correction) then relaxed it for up to 12 steps, towards 0.12 eV/Å. Atoms tagged 0 stayed where the potentials put them, and those tagged 2 moved as one body. The undoped stacks' and crystalline oxides' values were calculated beforehand in the DFT code, with the same PAW files. A threshold shift is the vacuum step of a blank, which is the same stack with a layer of HfO₂, less this stack's.", "check_against_measurements": "This method missed its check: for six elements, differences between mean shifts were 0.32 V off, where 0.25 was allowed and predicting no change gives 0.44. That supports a large change's direction, and not its size. The other quantities are unchecked. No measured shift was compared for In. Measured with Ti alone, in other stacks: about +0.25 V for 1 nm of its oxide (Maeng et al., Applied Physics Letters 96, 082905, 2010).", "limits": "There is no silicon channel, gate metal or fixed charge, and the layer was put at the interface by hand. The potentials have no explicit long-range electrostatics. PET-MAD's energies favour large dipoles more than r²SCAN's do, so it probably exaggerates differences between layers. The slab's free faces can set its gap. The melt's height is fixed by an assumed volume for each oxide, which the added thickness mostly repeats.", "note": "This is one small glass. Its step scatters from glass to glass by 0.6 to 1.2 V, depending on the layer, so only the mean of many is a prediction. A state's shares are as the DFT code divides it among the atoms, and another division would give other shares.", "zero_of_the_shifts": "The blank only adds HfO₂ to HfO₂, which should shift nothing, yet its vacuum step lies 0.26 ± 0.05 V from that of the stack with no layer, for an unknown cause. So the zero of these shifts is unsure by about that much, and those from the blank were mostly more negative than the measured ones. This layer's mean shift is negative from the blank and positive from the stack with no layer, so the calculation doesn't show which way it moves a threshold.", "threshold_shift_of_all_cells_V": {"mean": -0.133, "standard_error": 0.06, "cells": 127, "mean_from_the_stack_with_no_layer": 0.128}, "r2SCAN": {"vacuum_step_hafnia_less_silica_eV": -1.56, "slab_gap_eV": 3.294, "highest_filled_state_shares": {"O": 0.93, "Si": 0.0, "Hf": 0.06, "In": 0.0, "Ti": 0.01}, "lowest_empty_state_shares": {"O": 0.2, "Si": 0.0, "Hf": 0.04, "In": 0.0, "Ti": 0.75}, "threshold_shift_V": 0.544, "largest_force_left_eV_per_angstrom": 0.115, "dopants": {"In": {"effective_coordination_number": 4.47, "oxygen_bond_angstrom": 2.089, "share_of_its_oxygens_on_Si": 0.6, "share_of_its_oxygens_on_Hf": 0.1}, "Ti": {"effective_coordination_number": 4.28, "oxygen_bond_angstrom": 1.873, "share_of_its_oxygens_on_Si": 0.22, "share_of_its_oxygens_on_Hf": 0.7}}, "Si_O_Si_bridges": 43, "oxygens_on_one_Si": 10, "O_O_bonds": 0}, "structure_from_the_learned_potentials": {"cell_angstrom": [10.5, 10.5, 29.0], "elements": "O Si O O O Si Si Si Si O O Si O O O O Si O O O O O O Si O Si O O O O O Si O O O O Si O O Si O O Si O Si Si O O O Si Si Si Si O Si Si O Si O O O Si Si O O O O O O O O O O Hf O O O Hf Hf Hf O O O Hf O O O O Hf Hf Hf Hf O Hf Hf O O O O O Hf Hf O O O Hf Hf Hf O O O O O O O Hf O O O O O O O Hf O O Hf Hf Hf O O Hf O O O O Hf O O O O O O Hf O In In O Ti Ti O O Ti O O O Ti Ti O O O O O O O O Ti", "tags": "10011101111111000001100011010111011110101011100001010001110100000111000122221112212121111111212211222121222122221112111221121212211122112211221211111111111111111111111", "positions_angstrom": [[4.781, 9.551, 12.546], [4.524, 10.298, 5.844], [1.972, 4.996, 6.39], [3.19, 0.087, 9.691], [2.219, 4.502, 15.248], [4.918, 3.861, 13.786], [3.104, 3.962, 6.96], [1.09, 2.837, 11.533], [5.511, 10.135, 11.256], [1.008, 9.417, 9.425], [1.898, 1.888, 15.651], [1.412, 7.981, 12.175], [1.256, 1.315, 10.916], [5.195, 1.21, 11.051], [4.598, 0.019, 7.482], [3.506, 0.895, 5.18], [0.924, 6.164, 6.855], [7.426, 4.479, 6.237], [9.435, 8.549, 8.554], [2.066, 3.837, 10.718], [7.09, 10.25, 11.592], [1.912, 10.171, 6.785], [0.801, 6.593, 8.424], [9.848, 1.529, 6.188], [0.529, 7.873, 13.569], [7.164, 6.597, 11.674], [3.828, 8.836, 5.62], [8.385, 1.693, 13.247], [4.62, 3.964, 6.293], [1.416, 2.888, 13.156], [3.656, 5.96, 10.535], [0.297, 7.944, 9.311], [3.237, 8.404, 8.138], [5.964, 3.194, 12.737], [5.597, 6.987, 11.985], [1.76, 7.696, 16.286], [1.805, 10.358, 10.484], [7.57, 10.186, 7.437], [7.18, 2.925, 10.422], [2.565, 8.672, 6.664], [7.937, 8.912, 13.604], [9.697, 3.078, 6.595], [5.72, 2.695, 11.219], [8.055, 5.676, 15.727], [4.081, 6.363, 12.04], [2.15, 1.126, 6.064], [9.974, 0.565, 7.501], [9.91, 5.659, 6.471], [6.497, 2.114, 6.824], [3.372, 4.461, 10.02], [7.138, 0.727, 6.254], [8.262, 9.214, 12.006], [8.919, 4.444, 6.943], [8.658, 4.427, 8.561], [4.135, 9.626, 8.767], [7.334, 4.304, 9.474], [5.3, 9.287, 9.853], [2.289, 3.054, 14.517], [6.092, 4.233, 8.439], [1.884, 9.496, 11.852], [2.488, 2.455, 6.959], [8.942, 10.105, 8.319], [6.124, 3.7, 6.896], [1.508, 7.546, 6.181], [8.492, 1.073, 5.409], [7.196, 5.523, 10.488], [8.721, 0.284, 9.722], [3.697, 9.561, 18.054], [3.309, 4.565, 8.425], [6.03, 0.002, 5.308], [0.724, 1.404, 5.331], [4.632, 3.597, 10.508], [3.507, 2.717, 22.002], [5.257, 3.834, 22.283], [0.01, 5.244, 21.801], [5.25, 5.204, 23.752], [0.814, 5.228, 17.666], [6.958, 0.33, 19.79], [7.218, 5.485, 19.634], [7.01, 1.251, 23.392], [7.008, 10.494, 21.81], [10.483, 2.484, 18.352], [1.756, 10.454, 23.764], [2.475, 5.769, 16.778], [7.004, 7.968, 21.993], [5.221, 1.462, 19.947], [1.969, 9.288, 20.065], [6.922, 9.581, 18.024], [6.163, 5.742, 16.417], [3.414, 0.395, 19.76], [10.479, 4.448, 19.259], [0.165, 1.342, 16.673], [3.495, 5.244, 21.801], [5.22, 2.956, 18.484], [8.76, 3.832, 22.286], [8.754, 5.207, 23.753], [4.129, 10.166, 15.43], [5.194, 4.068, 20.166], [8.762, 10.455, 23.762], [5.257, 10.455, 23.766], [5.254, 9.085, 22.293], [3.56, 5.392, 19.762], [3.504, 10.493, 21.809], [8.891, 1.626, 15.826], [0.009, 2.717, 22.003], [3.5, 6.496, 23.386], [1.758, 3.835, 22.289], [10.327, 0.646, 19.743], [0.009, 10.495, 21.805], [0.003, 7.969, 21.996], [5.261, 2.397, 23.812], [1.75, 7.648, 23.816], [9.022, 6.34, 19.199], [2.736, 6.944, 18.765], [5.297, 9.356, 20.144], [3.508, 1.248, 23.392], [8.038, 7.877, 11.139], [0.185, 8.258, 18.434], [2.821, 7.235, 12.554], [1.76, 2.397, 23.82], [5.255, 7.645, 23.814], [9.554, 10.138, 12.267], [6.344, 7.446, 15.103], [7.002, 6.498, 23.382], [3.734, 4.431, 17.968], [7.0, 5.243, 21.797], [5.224, 8.105, 18.459], [8.755, 9.085, 22.289], [0.009, 1.246, 23.393], [5.525, 4.35, 15.182], [4.491, 6.832, 16.919], [8.731, 8.193, 18.338], [7.011, 2.718, 21.999], [8.75, 7.647, 23.813], [6.817, 1.713, 17.964], [1.779, 4.32, 20.151], [1.753, 9.085, 22.29], [3.503, 7.968, 22.002], [1.73, 1.345, 19.992], [6.97, 7.063, 18.006], [1.754, 5.205, 23.763], [8.758, 2.398, 23.819], [8.632, 9.251, 20.079], [0.003, 6.499, 23.386], [3.802, 1.638, 17.822], [8.91, 1.567, 11.215], [5.643, 9.276, 14.342], [7.096, 0.012, 15.288], [1.88, 8.562, 18.355], [0.408, 8.504, 15.277], [9.304, 7.996, 15.976], [8.624, 4.065, 20.134], [8.76, 0.321, 14.17], [0.524, 7.428, 10.888], [6.578, 4.454, 17.986], [1.471, 10.375, 17.336], [3.159, 0.452, 16.613], [7.714, 0.597, 16.898], [8.622, 1.382, 20.186], [10.066, 3.212, 11.268], [3.823, 2.711, 14.118], [5.269, 6.607, 19.802], [0.002, 10.309, 15.036], [9.36, 0.04, 17.814], [4.176, 5.098, 13.043], [7.891, 6.149, 13.036], [8.087, 7.043, 14.642]]}, "structure_after_r2SCAN": {"cell_angstrom": [10.5, 10.5, 29.0], "elements": "O Si O O O Si Si Si Si O O Si O O O O Si O O O O O O Si O Si O O O O O Si O O O O Si O O Si O O Si O Si Si O O O Si Si Si Si O Si Si O Si O O O Si Si O O O O O O O O O O Hf O O O Hf Hf Hf O O O Hf O O O O Hf Hf Hf Hf O Hf Hf O O O O O Hf Hf O O O Hf Hf Hf O O O O O O O Hf O O O O O O O Hf O O Hf Hf Hf O O Hf O O O O Hf O O O O O O Hf O In In O Ti Ti O O Ti O O O Ti Ti O O O O O O O O Ti", "tags": "10011101111111000001100011010111011110101011100001010001110100000111000122221112212121111111212211222121222122221112111221121212211122112211221211111111111111111111111", "positions_angstrom": [[4.662, 9.544, 12.438], [4.524, 10.298, 5.844], [1.972, 4.996, 6.39], [3.191, 0.05, 9.722], [1.96, 4.283, 15.091], [4.753, 3.711, 13.717], [3.104, 3.962, 6.96], [1.018, 2.78, 11.403], [5.452, 10.142, 11.194], [1.034, 9.357, 9.388], [1.676, 1.67, 15.513], [1.342, 7.988, 12.201], [1.153, 1.265, 10.77], [5.162, 1.205, 10.918], [4.598, 0.019, 7.482], [3.506, 0.895, 5.18], [0.924, 6.164, 6.855], [7.426, 4.479, 6.237], [9.435, 8.549, 8.554], [2.065, 3.77, 10.686], [7.008, 10.261, 11.629], [1.912, 10.171, 6.785], [0.801, 6.593, 8.424], [9.848, 1.529, 6.188], [0.462, 7.928, 13.596], [7.077, 6.558, 11.672], [3.828, 8.836, 5.62], [8.352, 1.773, 13.184], [4.62, 3.964, 6.293], [1.257, 2.693, 13.023], [3.564, 5.954, 10.552], [0.275, 7.918, 9.314], [3.237, 8.404, 8.138], [5.855, 3.089, 12.707], [5.51, 6.914, 12.048], [1.496, 7.434, 16.227], [1.776, 10.314, 10.455], [7.57, 10.186, 7.437], [7.164, 2.909, 10.401], [2.565, 8.672, 6.664], [7.793, 8.825, 13.568], [9.697, 3.078, 6.595], [5.69, 2.675, 11.159], [7.93, 5.603, 15.752], [3.979, 6.308, 12.067], [2.15, 1.126, 6.064], [9.974, 0.565, 7.501], [9.91, 5.659, 6.471], [6.497, 2.114, 6.824], [3.347, 4.454, 10.011], [7.138, 0.727, 6.254], [8.155, 9.174, 11.987], [8.919, 4.444, 6.943], [8.658, 4.427, 8.561], [4.135, 9.626, 8.767], [7.33, 4.291, 9.468], [5.327, 9.268, 9.803], [2.094, 2.827, 14.394], [6.092, 4.233, 8.439], [1.81, 9.497, 11.852], [2.488, 2.455, 6.959], [8.942, 10.105, 8.319], [6.124, 3.7, 6.896], [1.508, 7.546, 6.181], [8.492, 1.073, 5.409], [7.126, 5.494, 10.486], [8.671, 0.239, 9.73], [3.326, 9.301, 17.899], [3.309, 4.565, 8.425], [6.03, 0.002, 5.308], [0.724, 1.404, 5.331], [4.635, 3.637, 10.488], [3.099, 2.428, 21.849], [4.849, 3.545, 22.13], [-0.398, 4.955, 21.649], [4.842, 4.916, 23.599], [0.584, 5.059, 17.599], [6.544, 0.056, 19.62], [6.845, 5.247, 19.52], [6.602, 0.962, 23.24], [6.599, 10.206, 21.658], [10.111, 2.354, 18.253], [1.348, 10.166, 23.612], [2.21, 5.52, 16.604], [6.596, 7.679, 21.841], [4.833, 1.18, 19.779], [1.655, 8.979, 19.912], [6.784, 9.447, 17.819], [5.989, 5.568, 16.297], [3.05, 0.103, 19.602], [10.094, 4.274, 19.112], [-0.078, 1.192, 16.593], [3.087, 4.956, 21.649], [4.837, 2.703, 18.311], [8.352, 3.544, 22.133], [8.345, 4.919, 23.6], [3.938, 9.894, 15.275], [4.744, 3.738, 20.022], [8.354, 10.166, 23.61], [4.849, 10.167, 23.613], [4.846, 8.797, 22.14], [3.139, 5.045, 19.617], [3.096, 10.204, 21.656], [8.672, 1.564, 15.798], [-0.399, 2.429, 21.851], [3.092, 6.207, 23.234], [1.349, 3.546, 22.137], [9.864, 0.457, 19.65], [-0.4, 10.207, 21.652], [-0.405, 7.681, 21.844], [4.853, 2.109, 23.66], [1.341, 7.359, 23.664], [8.645, 6.08, 19.006], [2.597, 6.752, 18.621], [4.931, 9.055, 19.964], [3.1, 0.96, 23.24], [7.896, 7.857, 11.106], [-0.143, 7.945, 18.377], [2.74, 7.212, 12.587], [1.352, 2.109, 23.667], [4.847, 7.357, 23.662], [9.435, 10.102, 12.253], [6.207, 7.322, 15.054], [6.594, 6.21, 23.229], [3.356, 4.137, 17.817], [6.592, 4.955, 21.645], [4.68, 7.677, 18.401], [8.347, 8.797, 22.136], [-0.399, 0.958, 23.24], [5.379, 4.13, 15.123], [4.209, 6.502, 16.694], [8.404, 7.972, 18.189], [6.603, 2.43, 21.846], [8.342, 7.359, 23.661], [6.451, 1.513, 17.808], [1.372, 4.033, 20.027], [1.345, 8.797, 22.137], [3.094, 7.68, 21.85], [1.342, 1.019, 19.693], [6.551, 6.902, 17.986], [1.346, 4.917, 23.611], [8.35, 2.11, 23.667], [8.297, 9.027, 19.931], [-0.405, 6.211, 23.234], [3.451, 1.343, 17.647], [8.889, 1.553, 11.183], [5.538, 9.124, 14.2], [6.846, 0.025, 15.132], [1.532, 8.278, 18.178], [0.25, 8.547, 15.315], [9.113, 7.98, 15.933], [8.236, 3.836, 20.002], [8.546, 0.344, 14.084], [0.459, 7.425, 10.907], [6.203, 4.252, 17.878], [1.156, 9.903, 16.832], [2.9, 0.121, 16.418], [7.458, 0.46, 16.792], [8.142, 1.174, 20.033], [10.023, 3.217, 11.092], [3.649, 2.558, 14.01], [4.87, 6.244, 19.748], [-0.3, 10.307, 14.891], [9.206, -0.116, 17.715], [4.041, 5.003, 13.028], [7.842, 6.093, 13.01], [7.972, 6.957, 14.633]]}, "run_times": ["melt and quench of 2 cells with the learned potential PET-MAD, 64 runs (167 atoms): 2,274 to 6,223 s each on 4 vCPUs (AMD EPYC, Intel Xeon).", "r²SCAN relaxation, 128 runs (167 atoms): 106 to 886 s each on 16 vCPUs (AMD EPYC, Intel Xeon).", "HSE06 single point, 4 runs (167 atoms): 436 to 831 s each on 16 vCPUs (AMD EPYC, Intel Xeon)."]}